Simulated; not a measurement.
{"formula": "WNiB", "space_group": "Pnma", "property": "orbital make-up of the electronic states", "method": {"name": "r²SCAN, with Löwdin's projections of the states", "program": "our DFT code", "known_error": "In our tests on 61 crystals, our DFT code and VASP agreed within 0.05 eV on a centre and 1 point on a share nine times in ten, but another choice of orbitals often changes a share by 10 to 60% of itself, and typically moves a centre by 0.1 eV, or by 0.3 for an early metal's d and 0.7 for a metal's p."}, "notes": ["Our DFT code projects the states on free atoms' orbitals, made orthogonal by Löwdin's method, and our own script averages over energy, so counts and shares are approximate.", "A shell's centre is the mean energy of the middle 80% of its filled states, over all its element's atoms, and its marks are the means around their 10% and 90% points. Its count includes its share of the bonds, so a formally empty shell has one too.", "Energies are from the Fermi level, and states are counted down to −12 eV, or −17 for W 5d and B 2p. A shell may have gaps between its marks, so its centre is a mean and needn't be a level. Weight in a distant band can pull a mark far out, and the centre too.", "Densities of states are of both spins, and are converged to about 5%, except beside narrow peaks and in dips. Those at the Fermi level are averaged over about 0.1 eV, so beside a steep edge they take in its tail.", "The rest of the states lies in shells that aren't named, such as most elements' outer s, or in no orbital, as between the atoms. Most metals' empty p shells aren't projected on, so their neighbours' counts and shares take in part of that weight.", "These states are calculated without spin–orbit coupling, which would split W 5d."], "structure": {"cell": {"a": 5.706, "b": 3.254, "c": 6.606}, "sites": [["W", "4c", 0.0285, 0.25, 0.1695], ["Ni", "4c", 0.1454, 0.25, 0.5581], ["B", "4c", 0.2708, 0.25, 0.87]], "relaxed_in": "r²SCAN", "starting_structure": "a calculated one from the Alexandria database"}, "values": {"filled_shells": {"W 5d": {"electrons_per_atom": 4.9, "centre_eV": -3.89, "lower_mark_eV": -7.8, "upper_mark_eV": -1.0}, "Ni 3d": {"electrons_per_atom": 8.7, "centre_eV": -3.06, "lower_mark_eV": -5.3, "upper_mark_eV": -1.2}, "B 2p": {"electrons_per_atom": 2.8, "centre_eV": -4.85, "lower_mark_eV": -7.6, "upper_mark_eV": -1.9}}, "states_at_the_fermi_level_per_eV_per_atom": 0.55, "mean_states_per_eV_per_atom_in_ranges_from_the_fermi_level": {"−1.5 to 0 eV": 0.51, "−0.3 to 0 eV": 0.46, "0 to 0.3 eV": 0.63, "0 to 1.5 eV": 0.45}, "shares_at_the_fermi_level_percent": {"Ni 3d": 45, "W 5d": 40, "B 2p": 11, "the rest": 4}, "states_at_the_fermi_level_per_eV_per_atom_of_its_element": {"W 5d": 0.66, "Ni 3d": 0.75, "B 2p": 0.19}}, "ground_state": {"method": "r²SCAN", "program": "our DFT code", "energy_above_hull_meV_per_atom": 14, "magnetic_order": "none"}, "notes_on_the_results": {"notes": ["Within 1.5 eV of the Fermi level the density of states, per eV and atom and averaged over about 0.1 eV, is highest (0.99) at the lower end of that range. Within 1.5 eV of the Fermi level it is lowest (0.20) at −0.75 eV."]}, "run_times": {"this_property": ["Our DFT code, r²SCAN single point with density of states (12 atoms, 396 k-points, 2,400-point k-mesh for the density of states): 33 s on 16 vCPUs (AMD EPYC)."]}}